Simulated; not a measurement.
{"fragment": "SiH2", "formula": "SiH2", "face": "NbSi₂(10-12)", "about": "Part of a network of reactions for the thermal atomic layer deposition of NbSi2 on itself. The slab was cut from the crystal at rev-vdW-DF2's lattice (a = 4.810, c = 6.607 Å), and is 7.6 Å thick, with its lowest 52% of atoms held and Si outermost. In rev-vdW-DF2 it had the lowest surface energy, by only 1 to 3%, of 24 endings of 6 low-index faces that aren't polar, each in its smallest cell, at chemical potentials midway between those of the film's equilibria with its two neighbouring solids. In rev-vdW-DF2's tests of this slab with Cl, CO and an adatom, a finer k-mesh than the energies' moved an energy of adsorption by up to 0.006 eV (0.5%), a wider cell (where the site was the same) by 0.01 eV (1.0%), and more held layers by 0.03 eV (2.5%), where the percentages are of those energies' mean size.", "method": "Plane-wave PAW DFT. rev-vdW-DF2 made the structures and vibrations, from starts that learned potentials proposed, and r²SCAN+rVV10, optB88-vdW and RPBE are single points on those structures. optB88-vdW is close kin to rev-vdW-DF2, so their agreement shows little, and RPBE has no dispersion, so it binds large fragments too weakly. A star marks what is adsorbed. Each fragment is alone in its cell on a clean face, where a film that grows is crowded and rough. Energies are electronic, with no zero-point energy unless they say so. The slab is Nb27Si60, with its lowest 45 atoms held, in a cell of 1.53 nm² by 22.5 Å, with a dipole correction. Its k-mesh is 2×2 shifted for structures and 3×3 shifted for energies, which are extrapolated from a Gaussian smearing of 0.2 eV. Each energy had a search for lower electronic states. rev-vdW-DF2's also tested for a magnet, and the other methods have spin only where it found one. Free molecules and solids were relaxed in rev-vdW-DF2 too, in cells and meshes of their own, and each method has one cutoff for them and the slab. Atoms count as bonded within 1.22 times the sum of their covalent radii plus 0.1 Å, and hollows of different stacking aren't told apart. Wavenumbers are with the slab held still, so by the reduced mass the stretch of a bond to one of its atoms is too low, by up to about half where that atom is much the lighter.", "search": "The learned potential PET-MAD relaxed 32 starts, which were made by docking it at random sites. It then tried 16 changes to the lowest. Another learned potential relaxed 96 more starts. DFT relaxed 5 of the proposed structures.", "known_errors": ["Against 9 binding energies of H, O and small molecules on Ru, Rh and Ir, derived from measurements, the mean absolute error was 0.33 eV (29% of the mean size) in rev-vdW-DF2, 0.49 (43%) in r²SCAN+rVV10, 0.33 (29%) in optB88-vdW and 0.29 (25%) in RPBE. In rev-vdW-DF2, all of them were too strong. RPBE's error is mostly that of NH₃ and two alkanes, which it binds too weakly or not at all. In rev-vdW-DF2, 7 differences between them of over 0.2 eV (0.61 on average) were 25% off, and 100% had the right sign. So rev-vdW-DF2 missed our pass mark (0.2 eV and 25%, with differences under 50% off and 85% right in sign). Trends between faces are barely tested. No measured case had a halogen, a precursor or a large ligand, or was on Mo or a compound.", "A random 75 early fragments were searched again, about three times as hard and from another seed. In rev-vdW-DF2 that found a state over 0.1 eV lower (3% of a mean formation energy) in 6 of them, by at most 0.8 eV. The larger ones among them had had about 50 to 65 starts on PET-MAD, where later ones have 112."], "first_starts_that_became_something_else_on_PET-MAD": {"SiH* + H*": 1}, "formation_energy_eV": {"reaction": "SiH4(g) → SiH2* + H2(g)", "rev-vdW-DF2": -0.86, "r²SCAN+rVV10": -0.86, "optB88-vdW": -0.66, "RPBE": -0.47, "range": "0.39 eV, 55% of their mean size (0.20 eV without RPBE)", "signs": "agree"}, "in_rev-vdW-DF2": {"bonded": "Si to 2 Nb and 2 Si; H to 1 Nb", "bonds_to_the_slab_Å": {"Si1–Si(s)": [2.52, 2.6], "Si1–Nb(s)": [2.57, 2.73], "H2–Nb(s)": [1.92]}, "own_bonds_Å": {"Si1–H2": 1.72, "Si1–H3": 1.5}, "bader_charge_e": -0.29, "bader_charges_e": {"Si1": 0.86, "H2": -0.54, "H3": -0.61}, "work_function_eV": {"clean": 4.98, "with_it": 4.81}, "d_band_centre_of_the_bonded_atoms_when_clean_eV": 0.62, "largest_move_of_a_slab_atom_Å": 0.12, "wavenumbers_cm-1": "147 220 294 478 554 609 1101 1393 2112", "poses_and_their_eV_above_it_on_the_structures_mesh": [["Si to 2 Nb and 2 Si; H to 1 Nb", 0.0], ["Si to 2 Nb and 1 Si; H to 1 Nb", 0.07], ["Si to 2 Nb and 2 Si; H to 1 Nb", 0.07], ["Si to 2 Nb and 1 Si; H to 1 Nb", 0.09], ["Si to 2 Nb and 1 Si; H to 1 Nb", 0.14]], "structure_Å": "Si1 0.00 0.00 0.95; H2 1.59 -0.61 1.18; H3 -0.14 0.20 2.43; Nb(s) 0.25 1.78 -1.11; Nb(s) 1.67 -1.08 -0.68; Si(s) -2.09 0.71 -0.42; Si(s) -0.74 -2.21 -0.01"}, "run_times": ["a search for a fragment's poses with the learned potential PET-MAD (90 atoms): 130 s on 16 vCPUs (AMD EPYC).", "relaxations with a learned potential, and not DFT (90 atoms): 18 s on one shared H100.", "rev-vdW-DF2 relaxation of a slab, 6 runs (87 to 90 atoms): 33 to 105 s each on 16 vCPUs (AMD EPYC).", "rev-vdW-DF2 single point on a slab, with a search for lower electronic states, 4 runs (87 to 90 atoms): 16 to 258 s each on 16 vCPUs (AMD EPYC).", "r²SCAN+rVV10 single point on a slab, with a search for lower electronic states, 2 runs (87 to 90 atoms): 126 to 143 s each on 16 vCPUs (AMD EPYC).", "optB88-vdW single point on a slab, with a search for lower electronic states, 2 runs (87 to 90 atoms): 36 to 65 s each on 16 vCPUs (AMD EPYC).", "RPBE single point on a slab, with a search for lower electronic states, 2 runs (87 to 90 atoms): 31 to 57 s each on 16 vCPUs (AMD EPYC).", "rev-vdW-DF2 force constants of an adsorbate by finite differences in the DFT code (90 atoms): 248 s on 16 vCPUs (AMD EPYC)."]}